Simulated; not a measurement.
{"step": "SiH3Cl* → SiH3* + Cl*", "covered_by": "iPr-amd*, 2 in the cell, or 1.3 a nm²", "abbreviations": {"iPr-amd": "N,N'-diisopropylacetamidinate, C8H17N2"}, "face": "CoSi(100)", "about": "Part of a network of reactions for the thermal atomic layer deposition of CoSi on itself. The slab was cut from the crystal at rev-vdW-DF2's lattice (a = 4.419 Å), and is 7.5 Å thick, with its lowest 50% of atoms held and Co and Si outermost. In rev-vdW-DF2 it had the lowest surface energy, by only 1 to 3%, of 29 endings of 6 low-index faces that aren't polar, each in its smallest cell, at chemical potentials midway between those of the film's equilibria with its two neighbouring solids. In rev-vdW-DF2's tests of this slab with Cl, CO and an adatom, a finer k-mesh than the energies' moved an energy of adsorption by up to 0.008 eV (0.5%), a wider cell (where the site was the same) by 0.005 eV (0.3%), and more held layers by 0.01 eV (0.7%), where the percentages are of those energies' mean size. The clean slab has no moment in rev-vdW-DF2, but r²SCAN+rVV10 has a magnetic state that is 20 meV an atom lower, which isn't used.", "method": "Plane-wave PAW DFT in our DFT code. rev-vdW-DF2 made the structures and vibrations, from starts that learned potentials proposed, and r²SCAN+rVV10, optB88-vdW and RPBE are single points on those structures. optB88-vdW is close kin to rev-vdW-DF2, so their agreement shows little. RPBE has no dispersion, so it binds large fragments too weakly, to the slab and to each other. A star marks what is adsorbed. Energies are electronic, with no zero-point energy unless they say so. PET-MAD ran with D3 dispersion. The slab is Co64Si64, with its lowest 64 atoms held, in a cell of 1.56 nm² by 25 Å, with a dipole correction. Its k-mesh is 2×2 shifted for structures and 2×2 shifted for energies, which are extrapolated from a Gaussian smearing of 0.2 eV. Each energy had a search for lower electronic states. rev-vdW-DF2's also tested for a magnet, and the other methods have spin only where it found one. In a bond or a structure the slab's atoms are marked (s) and the layer's (l), and z is from the slab's highest atom under the layer alone. Atoms count as bonded within 1.22 times the sum of their covalent radii plus 0.1 Å, and hollows of different stacking aren't told apart. Wavenumbers are with the slab held still, so by the reduced mass the stretch of a bond to one of its atoms is too low, by up to about half where that atom is much the lighter. The layer is held still too, so the stretch of a heavy atom's bond to one of its light atoms can be several times too low. The layer's copies are spectators, and whatever the equation names is added to them. Every structure has that same count, which stay whole on the slab but are arranged anew, and its energy is taken against the layer alone, as its own search arranged it, which needn't be the lowest way. What is added can squeeze the spectators into the rest of a small cell, which can cost more than on a wide face at this coverage. Only a metal atom that is added, bare or in a complex, may bond to spectators, and not if one of its ligands is their like. Any other bond to one counts as another species, and so as another step. Whether such a layer would form, or last at a process's temperature, isn't tested here. Each reactant and product is at its lowest found, in a cell of its own with the whole layer. But SiH3Cl* was sought by landing the free molecule, so a lower form may lie behind a barrier. A path may pass through such a form, and the values still count from the given one.", "the_layer_alone_in_rev-vdW-DF2": {"copies_by_their_bonds": {"N to 1 Co; N to 1 Si": 2}}, "search": "The learned potential PET-MAD began 18 scans and 40 guesses with the bonds half made, tried tops in 64 further arrangements of the spectators, and refined the lowest. DFT tried 3 of its lowest paths, and a lower one may exist. Moves between sites, of the spectators too, are taken to be faster than the step.", "known_errors": ["Against 15 barriers of small molecules on Ru, Rh, Ir and NiAl, derived from measurements (three are those of functionals that match molecular beams, one of them RPBE), the mean absolute error was 0.41 eV (46% of the mean size) in rev-vdW-DF2, 0.50 (55%) in r²SCAN+rVV10, 0.35 (39%) in optB88-vdW and 0.16 (18%) in RPBE. On average rev-vdW-DF2 put the 7 from the gas 0.56 eV (77%) too low, the 5 splittings on the surface 0.29 eV (31%) too low and the 3 recombinations 0.28 eV (22%) too high. In rev-vdW-DF2, 29 differences between them of over 0.2 eV (0.87 on average) were 58% off, and 86% had the right sign. So rev-vdW-DF2 missed our pass mark (0.2 eV and 25%, with differences under 50% off and 85% right in sign). RPBE met it. Trends between faces are barely tested. No measured case had a halogen, a precursor or a large ligand, or was on Mo or a silicide.", "That check is of clean faces. Among spectators only two values were checked, water's binding among O on Ru and CO's barrier to burning among O on Rh (with 0.44 of a layer, against the measured 0.5), and the mean absolute error was 0.18 eV (20% of the mean size) in rev-vdW-DF2, 0.33 (37%) in r²SCAN+rVV10, 0.18 (21%) in optB88-vdW and 0.27 (30%) in RPBE. These are too few for a pass.", "A lower arrangement may exist. A fragment that is no step's reactant has seldom had such a start.", "Of 161 random states and tops on covered faces, a search twice as long from another seed found one lower by over 0.1 eV for 29 (18%), by 1.12 eV at most, and only a higher one for 25. It found one for 1 of the 2 that had none.", "In 14 random cases with no spin in the narrower cells, VASP's r²SCAN+rVV10 gave the saddles' heights over their two ends within 0.008 eV of this program's on average (1.0% of their mean size), and 0.04 eV at worst."], "outcome": "The top is a saddle that was converged on DFT's forces, with a negative curvature along its mode. DFT relaxations from its two sides gave the structures before and after it. Those could stop at 0.05 eV/Å, so either may be a shelf and no true minimum.", "top_above_the_reactants_eV": {"covered": {"rev-vdW-DF2": 0.59, "r²SCAN+rVV10": 0.59, "optB88-vdW": 0.63, "RPBE": 0.7, "range": "0.11 eV, 18% of their mean size (0.04 eV without RPBE)"}}, "top_above_the_free_molecule_eV": {"covered": {"rev-vdW-DF2": -1.08, "r²SCAN+rVV10": -1.33, "optB88-vdW": -1.0, "RPBE": 0.28, "range": "1.61 eV, 175% of their mean size (0.33 eV without RPBE)", "signs": "differ, but only by RPBE's"}, "clean": {"rev-vdW-DF2": -1.17, "r²SCAN+rVV10": -1.34, "optB88-vdW": -1.11, "RPBE": -0.36}}, "top_above_the_products_eV": {"covered": {"rev-vdW-DF2": 0.8, "r²SCAN+rVV10": 0.86, "optB88-vdW": 0.75, "RPBE": 0.99, "range": "0.24 eV, 28% of their mean size (0.11 eV without RPBE)"}, "clean": {"rev-vdW-DF2": 0.45, "r²SCAN+rVV10": 0.59, "optB88-vdW": 0.34, "RPBE": 0.42}}, "reaction_energy_eV": {"covered": {"rev-vdW-DF2": -0.21, "r²SCAN+rVV10": -0.27, "optB88-vdW": -0.12, "RPBE": -0.3, "range": "0.18 eV, 80% of their mean size (0.15 eV without RPBE)", "signs": "agree"}}, "rise_of_the_top_from_the_clean_face_eV": {"rev-vdW-DF2": 0.09, "r²SCAN+rVV10": 0.02, "optB88-vdW": 0.11, "RPBE": 0.63, "range": "0.61 eV, 287% of their mean size (0.09 eV without RPBE)", "signs": "too near zero to tell"}, "entrance": "PET-MAD pressed the molecule through the layer onto the slab and lifted it off in several ways, and DFT relaxed only the highest point of the lowest one or two, with the height of its centre held and springs that keep its bonds from stretching far, which can raise it. A point whose layer then moved by over 0.8 Å is passed over, so the easiest way in may be lower. It lay 5.8 Å from the slab, and at -0.14 eV against the free molecule in rev-vdW-DF2. So no clear barrier over the gas was seen, but the potential may hide one further in.", "rates": {"about": "By transition-state theory, at kT/h over the highest in free energy of the top and the two sides, with no tunnelling, diffusion or count of equivalent paths. Where two fragments meet, a constant is per site, and is to be multiplied by both coverages. The adsorbate's atoms vibrate harmonically on a rigid slab, with imaginary modes and those under 50 cm⁻¹ raised to that, which understates the entropy of what is loosely bound. They leave out the layer's own vibrations and the entropy of its arrangements.", "°C": [200, 300, 400], "forward": {"rev-vdW-DF2_zero_point_change_to_the_top_eV": -0.03, "rev-vdW-DF2_prefactor_over_the_top_at_300_°C_per_s": "5.1e+12", "log10_rate_constant_per_s": {"rev-vdW-DF2": [6.6, 7.7, 8.5], "r²SCAN+rVV10": [6.7, 7.7, 8.5], "optB88-vdW": [6.2, 7.4, 8.2], "RPBE": [5.5, 6.8, 7.7], "range": [1.2, 0.9, 0.8], "range_without_RPBE": [0.5, 0.3, 0.3]}}, "backward": {"rev-vdW-DF2_zero_point_change_to_the_top_eV": 0.01, "rev-vdW-DF2_prefactor_over_the_top_at_300_°C_per_s": "2.7e+12", "log10_rate_constant_per_s": {"rev-vdW-DF2": [3.8, 5.3, 6.4], "r²SCAN+rVV10": [3.2, 4.8, 6.0], "optB88-vdW": [4.3, 5.7, 6.7], "RPBE": [1.8, 3.6, 4.9], "range": [2.5, 2.1, 1.8], "range_without_RPBE": [1.1, 0.9, 0.7]}}, "from_the_gas": {"about": "Of an ideal gas that is trapped at every collision, and then either leaves or takes this step, on 15 sites a nm². It assumes a free way to where the path begins, which may be a ready hole in the layer, so the real chance may be orders of magnitude lower.", "collisions_per_site_and_s_at_10_Pa": [9900.0, 9000.0, 8300.0], "log10_chance_per_collision_if_the_way_in_is_free": {"rev-vdW-DF2": [0.0, 0.0, 0.0], "r²SCAN+rVV10": [0.0, 0.0, 0.0], "optB88-vdW": [0.0, 0.0, 0.0], "RPBE": [-7.4, -6.8, -6.3], "range": [7.4, 6.8, 6.3], "range_without_RPBE": [0.0, 0.0, 0.0]}}}, "in_rev-vdW-DF2": {"apart": {"SiH3Cl*": "Si to 1 Co; H to 1 Co; Cl to 1 Co", "Cl*": "Cl to 1 Co and 1 Si", "SiH3*": "Si to 2 Co and 2 Si; H to 1 Co"}, "along_the_path": {"before": {"eV_against_the_top_on_the_structures_mesh": -0.11, "parting_Si1–Cl5_Å": 2.33, "bonded": "Si to 1 Co and 1 Si; H to 1 Co; Cl to 1 Co"}, "top": {"eV_against_the_top_on_the_structures_mesh": 0.0, "parting_Si1–Cl5_Å": 2.6, "bonded": "Si to 2 Co and 1 Si; H to 1 Co; Cl to 1 Co"}, "after": {"eV_against_the_top_on_the_structures_mesh": -0.25, "parting_Si1–Cl5_Å": 3.67, "bonded": "Si to 2 Co and 2 Si; H to 1 Co; Cl to 1 Co"}}, "at_the_top": {"bonds_to_the_slab_Å": {"Si1–Co(s)": [2.28, 2.68], "Si1–Si(s)": [2.62], "H3–Co(s)": [1.55], "Cl5–Co(s)": [2.32]}, "own_bonds_Å": {"Si1–H2": 1.5, "Si1–H3": 1.79, "Si1–H4": 1.5, "Si1–Cl5": 2.6}, "bader_charge_e": -0.43, "bader_charges_e": {"Si1": 1.83, "H2": -0.64, "H3": -0.39, "H4": -0.64, "Cl5": -0.6}, "work_function_eV": {"the_layer_alone": 3.44, "with_it": 3.64}, "wavenumbers_cm-1": "67i 103 139 148 207 276 418 466 659 755 889 931 1748 2057 2068", "to_the_nearest_spectators_Å": ["H3–H(l) 2.51", "Cl5–H(l) 2.77"], "structure_Å": "Si1 0.00 0.00 1.56; H2 0.74 1.12 2.24; H3 -1.56 0.86 1.39; H4 -0.56 -0.89 2.64; Cl5 1.95 -1.68 1.95; Co(s) 0.94 -0.10 -0.95; Si(s) -0.63 -1.77 -0.27; Co(s) -1.48 0.47 -0.11; Co(s) 1.55 -2.63 -0.12; H(l) -2.81 1.30 3.52; H(l) 0.15 -3.58 2.86"}}, "notes": ["Some of the clean face's values are from a cell of another width."], "doubts": ["Some of these results are doubtful; see the notes after them."], "notes_on_the_results": {"doubts": ["On PET-MAD 8 of 56 starts of SiH3Cl* broke up, so it may split where it reaches the slab, as most of those starts put it in a ready hole in the layer. Its state is only the lowest that stayed whole."]}, "run_times": ["a search for a fragment's layers with the learned potential PET-MAD (236 atoms): 4,004 s on 16 vCPUs (AMD EPYC).", "anneals by molecular dynamics, and relaxations with a learned potential, and not DFT (182 atoms): 47 s on one shared H100.", "relaxations with a learned potential, and not DFT (182 atoms): 3 s on one shared H100.", "rev-vdW-DF2 relaxation of a slab in our DFT code, 4 runs (182 atoms): 355 to 525 s each on 16 vCPUs (AMD EPYC).", "rev-vdW-DF2 single point on a slab in our DFT code, with a search for lower electronic states, 3 runs (182 to 187 atoms): 168 to 2,221 s each on 16 vCPUs (AMD EPYC, Intel Xeon).", "a search for a fragment's poses with the learned potential PET-MAD (133 atoms): 544 s on 16 vCPUs (AMD EPYC).", "a search for a step's saddles with the learned potential PET-MAD, 2 runs (133 to 187 atoms): 1,445 to 2,733 s each on 16 vCPUs (AMD EPYC, Intel Xeon).", "a search for a fragment's poses among spectators with the learned potential PET-MAD (187 atoms): 2,492 s on 16 vCPUs (AMD EPYC).", "rev-vdW-DF2 search for a saddle and its ends in our DFT code, with the learned potential PET-MAD choosing the steps (187 atoms): 1,502 s on 16 vCPUs (AMD EPYC).", "r²SCAN+rVV10 single point on a slab in our DFT code, with a search for lower electronic states, 2 runs (182 to 187 atoms): 472 to 610 s each on 16 vCPUs (AMD EPYC, Intel Xeon).", "optB88-vdW single point on a slab in our DFT code, with a search for lower electronic states, 2 runs (182 to 187 atoms): 71 to 151 s each on 16 vCPUs (AMD EPYC, Intel Xeon).", "RPBE single point on a slab in our DFT code, with a search for lower electronic states, 2 runs (182 to 187 atoms): 44 to 49 s each on 16 vCPUs (AMD EPYC).", "rev-vdW-DF2 force constants of an adsorbate by finite differences in our DFT code (187 atoms): 919 s on 16 vCPUs (AMD EPYC)."]}